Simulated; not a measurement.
{"formula": "Hf2ON2", "space_group": "P1", "property": "relaxed structure and formation energy", "method": {"name": "r²SCAN", "program": "dft", "known_error": "On compounds other than oxides and halides in our tests, it missed measured formation enthalpies by 0.06 eV per atom and volumes by 1.6% on average. Its competing phases and elements may have used any of our builds. Put on one zero, their energies agreed within 0.13 meV per atom in nine of ten, but about one magnetic run in fifty ended in another state."}, "notes": ["A learned potential took the relaxation's first steps, and DFT finished it. No distortion of lower symmetry was looked for, except any that an order of spins or orbitals brings, so the crystal may be unstable against one.", "The values with spin–orbit coupling rest on a further run, with no atom moved. All the others leave it out.", "The hull is built from a list of measured and predicted phases of these elements, in the same method. Most of those were relaxed by a learned potential and then loosely by DFT, which in a few left the potential's cell as it was.", "In our tests the cohesive energies of 22 transition metals missed by 0.4 eV per atom on average, and a compound carries its elements' errors in proportion.", "A label such as Hf1 counts that element's sites, in the structure's order.", "The formation energy is relative to hcp Hf, O₂ molecules and N₂ molecules.", "The gap in r²SCAN is typically 20 to 30% too narrow, by our tests."], "values": {"formation_energy_eV_per_atom": -2.464, "energy_above_hull_meV_per_atom": 7, "cohesive_energy_eV_per_atom": 7.49, "band_gap_eV": 2.38, "gap_is_direct": false, "least_direct_gap_eV": 2.47, "density_g_per_cm3": 10.5, "volume_Å3_per_atom": 12.69, "magnetic_order": "none", "formation_energy_with_spin_orbit_eV_per_atom": -2.459, "band_gap_with_spin_orbit_eV": 2.37, "least_direct_gap_with_spin_orbit_eV": 2.47, "dimensions_of_bonding": 3, "is_polar": true, "nearest_neighbours_Å": {"Hf–N": 2.06, "Hf–O": 2.09}, "neighbours": {"Hf1, Hf4, Hf10 and Hf13": "4 N at 2.12 to 2.22 Å and 2 O at 2.13 to 2.22 Å", "Hf2, Hf3, Hf6, Hf15 and Hf16": "5 N at 2.10 to 2.25 Å and 1 O at 2.18 to 2.30 Å", "Hf5 and Hf7": "4 N at 2.07 to 2.18 Å and 2 O at 2.27 to 2.35 Å", "Hf8, Hf9 and Hf11": "3 O at 2.09 to 2.24 Å and 3 N at 2.06 to 2.20 Å", "Hf12 and Hf14": "3 N at 2.06 to 2.12 Å and 3 O at 2.16 to 2.32 Å", "O1, O2, O3, O4, O5, O6 and O7": "4 Hf at 2.09 to 2.35 Å", "O8": "4 Hf at 2.14 to 2.24 Å", "N1, N2, N3, N5, N6 and N14": "4 Hf at 2.07 to 2.24 Å", "N4, N7, N8, N9, N10, N11, N12, N13, N15 and N16": "4 Hf at 2.06 to 2.25 Å"}, "shortest_distances_of_other_pairs_Å": {"Hf–Hf": 3.19}, "lowest_mixture_of_other_formulas": [{"formula": "Hf3O3N2", "space_group": "Cmc2_1", "share_of_atoms": 0.533, "formation_energy_eV_per_atom": -2.988, "structure_is_from": "our own calculations"}, {"formula": "Hf3N4", "space_group": "Pnma", "share_of_atoms": 0.467, "formation_energy_eV_per_atom": -1.873, "structure_is_from": "the Materials Project"}], "energy_above_that_mixture_meV_per_atom": 4}, "structure": {"cell": {"a": 8.692, "b": 8.699, "c": 8.705, "alpha": 109.37, "beta": 109.43, "gamma": 109.49}, "sites": [["Hf", "1a", 0, 0, 0], ["Hf", "1a", 0.004, 0.5056, 0.4976], ["Hf", "1a", 0.0392, 0.2836, 0.8261], ["Hf", "1a", 0.2161, 0.2498, 0.5337], ["Hf", "1a", 0.2348, 0.5273, 0.2793], ["Hf", "1a", 0.2521, 0.0325, 0.7731], ["Hf", "1a", 0.2779, 0.8137, 0.0359], ["Hf", "1a", 0.4586, 0.7832, 0.7499], ["Hf", "1a", 0.4927, 0.5639, 0.0685], ["Hf", "1a", 0.5048, 0.0689, 0.5698], ["Hf", "1a", 0.5454, 0.28, 0.3184], ["Hf", "1a", 0.7282, 0.754, 0.5351], ["Hf", "1a", 0.7534, 0.0337, 0.285], ["Hf", "1a", 0.7649, 0.534, 0.7853], ["Hf", "1a", 0.7865, 0.3151, 0.0321], ["Hf", "1a", 0.9709, 0.7928, 0.2543], ["O", "1a", 0.2861, 0.0893, 0.0632], ["O", "1a", 0.4735, 0.4806, 0.2675], ["O", "1a", 0.4802, 0.3078, 0.5491], ["O", "1a", 0.4974, 0.8058, 0.5146], ["O", "1a", 0.5319, 0.7943, 0.0097], ["O", "1a", 0.7027, 0.5218, 0.0054], ["O", "1a", 0.7134, 0.773, 0.8], ["O", "1a", 0.9768, 0.2681, 0.5551], ["N", "1a", 0.0138, 0.2634, 0.0581], ["N", "1a", 0.021, 0.7625, 0.0194], ["N", "1a", 0.0232, 0.5809, 0.2951], ["N", "1a", 0.2077, 0.7619, 0.7576], ["N", "1a", 0.2212, 0.9895, 0.5104], ["N", "1a", 0.2483, 0.5727, 0.0514], ["N", "1a", 0.2658, 0.5002, 0.5227], ["N", "1a", 0.2999, 0.308, 0.8179], ["N", "1a", 0.51, 0.0209, 0.3167], ["N", "1a", 0.5254, 0.0635, 0.8273], ["N", "1a", 0.7385, 0.259, 0.2385], ["N", "1a", 0.7564, 0.7999, 0.3241], ["N", "1a", 0.788, 0.2998, 0.7691], ["N", "1a", 0.7916, 0.5457, 0.5559], ["N", "1a", 0.9778, 0.9974, 0.7408], ["N", "1a", 0.9888, 0.0499, 0.2514]], "relaxed_in": "r²SCAN", "before_relaxation": {"source": "a calculated one from the Materials Project", "space_group": "P1", "cell": {"a": 8.661, "b": 8.669, "c": 8.675, "alpha": 109.37, "beta": 109.44, "gamma": 109.48}, "sites": [["Hf", "1a", 0, 0, 0], ["Hf", "1a", 0.0039, 0.5055, 0.4979], ["Hf", "1a", 0.0393, 0.284, 0.8264], ["Hf", "1a", 0.2159, 0.2497, 0.5341], ["Hf", "1a", 0.2352, 0.5276, 0.2798], ["Hf", "1a", 0.2521, 0.0329, 0.7739], ["Hf", "1a", 0.2782, 0.8143, 0.0362], ["Hf", "1a", 0.4586, 0.7836, 0.7503], ["Hf", "1a", 0.4931, 0.5649, 0.0693], ["Hf", "1a", 0.5046, 0.0692, 0.5704], ["Hf", "1a", 0.5453, 0.2804, 0.3192], ["Hf", "1a", 0.7277, 0.7539, 0.5355], ["Hf", "1a", 0.7533, 0.0342, 0.2853], ["Hf", "1a", 0.7641, 0.5342, 0.7857], ["Hf", "1a", 0.7868, 0.3158, 0.0326], ["Hf", "1a", 0.9706, 0.7929, 0.2544], ["O", "1a", 0.2862, 0.0893, 0.0638], ["O", "1a", 0.4739, 0.4813, 0.2686], ["O", "1a", 0.48, 0.3078, 0.5495], ["O", "1a", 0.497, 0.806, 0.5151], ["O", "1a", 0.5315, 0.7947, 0.01], ["O", "1a", 0.7029, 0.5228, 0.0061], ["O", "1a", 0.713, 0.7729, 0.7997], ["O", "1a", 0.9768, 0.268, 0.5553], ["N", "1a", 0.014, 0.2636, 0.0583], ["N", "1a", 0.0207, 0.7627, 0.0194], ["N", "1a", 0.0232, 0.5812, 0.2953], ["N", "1a", 0.2077, 0.7623, 0.7578], ["N", "1a", 0.221, 0.9899, 0.5109], ["N", "1a", 0.2485, 0.5732, 0.0521], ["N", "1a", 0.2657, 0.5003, 0.5232], ["N", "1a", 0.3, 0.3084, 0.8187], ["N", "1a", 0.5103, 0.0214, 0.3173], ["N", "1a", 0.5255, 0.0641, 0.8278], ["N", "1a", 0.7387, 0.2595, 0.239], ["N", "1a", 0.7561, 0.8004, 0.3246], ["N", "1a", 0.788, 0.3003, 0.7698], ["N", "1a", 0.7915, 0.5457, 0.5564], ["N", "1a", 0.9778, 0.9975, 0.7411], ["N", "1a", 0.9886, 0.0498, 0.2515]]}}, "notes_on_the_results": {"notes": ["Through its 1 to 3 O and 3 to 5 N, each Hf shares edges with 6 Hf, and corners with 6 Hf (Hf–N/O–Hf 119 to 132°).", "The crystal lies 7 meV per atom above another structure of this formula, one from the Materials Project in space group P1 too but with its atoms arranged differently. That structure has a formation energy of −2.470 eV per atom and 12.7 Å³ per atom, and is listed with 40 atoms in its primitive cell. On its own mesh of k-points, that structure's gap is 2.4 eV in r²SCAN.", "No moments survive from a start with parallel spins.", "The band gap is indirect, from the zone-boundary point k = (−0.5, 0.5, 0.5) to Γ. The least direct gap lies at Γ. Here k is in the reciprocal axes of the conventional cell."]}, "run_times": {"relaxation_and_ground_state": ["The learned potential PET-MAD, first guess at the structure, which DFT may not use (40 atoms): 22 s on 4 vCPUs (AMD EPYC).", "r²SCAN single point, 3 runs (40 atoms): from 18 s (18 k-points) to 1.8 min (96 k-points) on 16 vCPUs (Intel Xeon), summing to 3.4 min.", "r²SCAN relaxation (40 atoms, 3×3×3 k-mesh, 6 steps): 53 s on 16 vCPUs (Intel Xeon).", "r²SCAN single point with band energies, 2 runs (40 atoms, 3×3×3 k-mesh): 2.2 min (bands at 59 k-points) and 2.6 min (bands at 120 k-points) on 16 vCPUs (Intel Xeon).", "r²SCAN+SOC single point with band energies (40 atoms, 18 k-points, bands at 14 k-points): 82 s on 16 vCPUs (AMD EPYC).", "Together these used 2.8 vCPU-hours."]}}